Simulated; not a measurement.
{"formula": "CdFe2AsO4", "space_group": "C2/c", "property": "relaxed structure and formation energy", "method": {"name": "r²SCAN+U (U = 2.5 eV on Fe)", "program": "dft", "known_error": "On oxides and halides with a U in our tests, it missed measured formation enthalpies by 0.03 eV per atom and volumes by 1% on average. Its competing phases and elements may have used any of our builds. Put on one zero, their energies agreed within 0.13 meV per atom in nine of ten, but about one magnetic run in fifty ended in another state."}, "notes": ["A learned potential took the relaxation's first steps, and DFT finished it. No distortion of lower symmetry was looked for, except any that an order of spins or orbitals brings, so the crystal may be unstable against one.", "The hull is built from a list of measured and predicted phases of these elements, in the same method. Most of those were relaxed by a learned potential and then loosely by DFT, which in a few left the potential's cell as it was.", "The energies of the metals with a U, and of O₂, F₂ and Cl₂, each have a shift that is fitted to measured formation enthalpies.", "A label such as Fe1 counts that element's sites, in the structure's order.", "The formation energy is relative to hcp Cd, Fe's fitted energy, black As (not its usual form) and O₂'s fitted energy.", "Our list of phases has no other structure of this formula, so none was compared.", "In our tests on oxides, the gap in r²SCAN with a U missed measured ones by 0.5 eV on average, and was about as often too wide as too narrow.", "r²SCAN+U can choose the wrong magnetic order, or give one to a crystal that really has none."], "caution": "Some of these results are doubtful; see the notes after them.", "values": {"formation_energy_eV_per_atom": -1.067, "energy_above_hull_meV_per_atom": 351, "band_gap_eV": 0.18, "gap_is_direct": true, "least_direct_gap_eV": 0.18, "density_g_per_cm3": 6.27, "volume_Å3_per_atom": 12.02, "magnetic_order": "antiferromagnetic", "kind_of_order_is_decided_in_this_method": true, "net_moment_μB_per_formula_unit": 0.0, "dimensions_of_bonding": 3, "is_polar": false, "nearest_neighbours_Å": {"Fe–O": 1.98, "As–O": 2.15, "Cd–O": 2.26}, "neighbours": {"Cd": "6 O (2 at 2.26, 2 at 2.40 and 2 at 2.45 Å) [CdO₆ octahedron, angles 76 to 104°]", "Fe1": "6 O (2 at 1.98, 2 at 2.27 and 2 at 2.28 Å, the nearest two 180° apart) [FeO₆ octahedron, uneven bonds, angles 85 to 95°]", "Fe2": "6 O (2 at 1.98, 2 at 2.20 and 2 at 2.73 Å)", "As": "4 O at 2.15 Å [AsO₄ square, angles 83 to 97°]", "O1": "3 Fe (1 at 1.98, 1 at 2.28 and 1 at 2.73 Å), 1 As at 2.15 Å and 2 Cd at 2.26 and 2.45 Å", "O2": "3 Fe (1 at 1.98, 1 at 2.20 and 1 at 2.27 Å), 1 As at 2.15 Å and 1 Cd at 2.40 Å"}, "shortest_distances_of_other_pairs_Å": {"Cd–Fe": 3.06, "Fe–Fe": 3.06, "Fe–As": 3.06, "Cd–Cd": 3.55}, "lowest_mixture_of_other_formulas": [{"formula": "Fe3O4", "space_group": "Imma", "share_of_atoms": 0.583, "formation_energy_eV_per_atom": -1.65, "structure_is_from": "the Materials Project"}, {"formula": "Cd3As2O6", "space_group": "P2_1/c", "share_of_atoms": 0.306, "formation_energy_eV_per_atom": -1.434, "structure_is_by_analogy": true}, {"formula": "CdAs2", "space_group": "I4_122", "share_of_atoms": 0.094, "formation_energy_eV_per_atom": -0.149, "structure_is_from": "the Materials Project"}, {"formula": "Cd3As2", "space_group": "I4_1/acd", "share_of_atoms": 0.017, "formation_energy_eV_per_atom": -0.182, "structure_is_from": "the Materials Project"}], "energy_above_that_mixture_meV_per_atom": 351}, "structure": {"cell": {"a": 8.469, "b": 8.846, "c": 6.251, "beta": 124.76}, "sites": [["Cd", "4c", 0.25, 0.25, 0], ["Fe", "4a", 0, 0, 0], ["Fe", "4d", 0.25, 0.25, 0.5], ["As", "4b", 0, 0.5, 0], ["O", "8f", 0.0269, 0.2574, 0.5239], ["O", "8f", 0.2056, 0.012, 0.3767]], "relaxed_in": "r²SCAN+U (U = 2.5 eV on Fe)", "before_relaxation": {"source": "a calculated one from the Alexandria database", "space_group": "C2/c", "cell": {"a": 8.6, "b": 8.914, "c": 6.368, "beta": 125.17}, "sites": [["Cd", "4c", 0.25, 0.25, 0], ["Fe", "4a", 0, 0, 0], ["Fe", "4d", 0.25, 0.25, 0.5], ["As", "4b", 0, 0.5, 0], ["O", "8f", 0.022, 0.2573, 0.5156], ["O", "8f", 0.2066, 0.0108, 0.3815]]}}, "notes_on_the_results": {"notes": ["Through its 6 O, Cd shares edges with 2 Cd, 6 Fe and 2 As, and corners with 6 Fe and 2 As. Through its 6 O, Fe1 shares edges with 4 Cd and 6 Fe, and corners with 6 As. Through its 6 O, Fe2 shares edges with 2 Cd, 6 Fe and 2 As, and corners with 6 Cd and 2 As. Through its 4 O, As shares edges with 2 Cd and 2 Fe, and corners with 2 Cd and 8 Fe.", "Occupations of the d shells' natural orbitals, out of 1 for each spin, with U = 2.5 eV on Fe: Fe1, majority 1.00 × 3, 0.99, 0.97 and minority 0.97, 0.16, 0.07, 0.05 × 2; Fe2, majority 1.00 × 3, 0.99, 0.97 and minority 0.96, 0.16, 0.07, 0.05, 0.04.", "The electrons with a U may settle in several states, and this is the lowest that a search found in this cell.", "The band gap is direct, at the zone-boundary point k = (1, 0, −0.5). Here k is in the reciprocal axes of the conventional cell."]}, "run_times": {"relaxation_and_ground_state": ["The learned potential PET-OMat, first guess at the structure, which DFT may not use (16 atoms): 10 s on 4 vCPUs (AMD EPYC).", "r²SCAN+U single point, 6 runs (16 atoms): from 22 s to 46 s (both of those: 60 k-points, spin-polarised) on 4 vCPUs (Intel Xeon), summing to 2.8 min.", "r²SCAN+U single point, 18 runs (spin-polarised): from 12 s (16 atoms, 150 k-points, light settings) to 82 s (32 atoms, 72 k-points, light settings) on 16 vCPUs, summing to 13 min.", "r²SCAN+U search for the lowest filling of the orbitals, 2 runs (16 atoms, 18 k-points, spin-polarised, light settings): 41 s to 2.6 min each on 4 vCPUs (Intel Xeon).", "r²SCAN+U relaxation, 2 runs (16 atoms, spin-polarised): 83 s (180 k-points, 8 steps) and 84 s (6×6×6 k-mesh, 5 steps) on 16 vCPUs (Intel Xeon).", "r²SCAN+U single point with band energies, 3 runs (16 atoms, 6×6×6 k-mesh, spin-polarised): from 46 s (bands at 15 k-points) to 99 s (bands at 373 k-points) on 16 vCPUs (Intel Xeon), summing to 3.9 min.", "Together these used 5.7 vCPU-hours."]}}